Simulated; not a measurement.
{"formula": "RbCaTmBr6", "space_group": "P-31c", "property": "refractive index and optical absorption", "method": {"name": "r²SCAN+rVV10 by independent particles, moved to HSE06's gap, without excitons, local fields, phonons or spin–orbit coupling", "program": "our DFT code", "known_error": "We have no test with 4f electrons held in the core, and in our tests on 54 other crystals with direct gaps over 1.2 eV, it missed the refractive index measured below the gap by 3% on average."}, "notes": ["The 4f electrons of Tm are held in the core, so every transition from or to them is missing, and the real crystal can absorb light below these onsets.", "The onsets rest on HSE06's gap, which is too narrow in such halides, and leave out excitons, which lower a real edge and so take back part of that error. In our tests on five, that gap lay from 1.5 eV under the measured edge of absorption to 0.3 above it.", "The remaining notes are on the crystal's structure and ground state.", "Tm is calculated as trivalent, with its 4f electrons held in the core, so their moment and levels are left out. Its PAW file is pslibrary's, regenerated with an added f projector that was set by agreement with VASP.", "Tm's empty 4f level may really lie below the conduction band, and narrow the gap.", "The gap in r²SCAN+rVV10 is usually too narrow, unless a real 4f level lies inside it."], "structure": {"cell": {"a": 7.339, "c": 14.204}, "sites": [["Rb", "2b", 0, 0, 0], ["Ca", "2c", "1/3", "2/3", 0.25], ["Tm", "2d", "2/3", "1/3", 0.25], ["Br", "12i", 0.013, 0.3819, 0.6362]], "relaxed_in": "r²SCAN+rVV10", "starting_structure": "a calculated one from the Alexandria database"}, "values": {"refractive_index_at_long_wavelengths": 1.72, "electronic_permittivity": 2.95, "refractive_index_at_589_nm": 1.75, "refractive_index_at_589_nm_by_polarisation": {"across c": 1.75, "along c": 1.74}, "birefringence_at_long_wavelengths": 0.008, "birefringence_at_589_nm": 0.009, "abbe_number": 34, "onset_of_direct_absorption_at_1_per_μm_eV": 6.08, "onset_above_band_gap_eV": 0.03, "onset_of_direct_absorption_at_10_per_μm_eV": 6.18, "direct_absorption_at_589_nm_per_μm": 0, "efficiency_of_an_ideal_solar_cell_0.5_μm_thick_by_direct_absorption_percent": 0.0}, "ground_state": {"method": "r²SCAN+rVV10", "program": "our DFT code", "energy_above_hull_meV_per_atom": 11, "magnetic_order_without_4f_moments": "none"}, "notes_on_the_results": {"notes": ["Every transition is moved up by 0.77 eV, which makes the least direct gap 6.06 eV, as in HSE06. That is also its band gap, to within 0.02 eV.", "The transition across r²SCAN+rVV10's least direct gap, at M, is forbidden or nearly so: its Kane energy 2|p|²/m is under 0.01 eV. The first transition at that point whose mean Kane energy is 1 eV or more lies 0.27 eV higher.", "The polarisations' onsets lie close together: their spread, from where one reaches 1 per μm to where all do, is 0.03 eV.", "Up to 13 eV, the mean ε₂, smoothed by 0.1 eV, has peaks of 4.8 at 6.6 eV, 3.4 at 7.6 eV and 4.6 at 9.3 eV."]}, "run_times": {"this_property": ["Our DFT code, HSE06 single point with band energies (18 atoms, 12 k-points, bands at 3 k-points): 2.4 min on 16 vCPUs (Intel Xeon).", "Our DFT code, r²SCAN+rVV10 single point with independent-particle optics (18 atoms, 32 k-points, 204 bands, k·p interpolation between the k-points): 3.9 min on 4 vCPUs (Intel Xeon).", "Our DFT code, r²SCAN+rVV10 single point with independent-particle optics (18 atoms, 32 k-points, 1 k-point for the optics, 80 empty bands): 89 s on 4 vCPUs (Intel Xeon).", "Together these used 59 vCPU-minutes."]}}